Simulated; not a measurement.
{"formula": "Ta3S2", "space_group": "Aem2", "property": "dilute substitutional solute", "of": {"solute": "Se"}, "method": {"name": "r²SCAN supercell, relaxed in a fixed cell and corrected for its strain", "program": "dft", "known_error": "In pure non-magnetic metals, plain r²SCAN missed 22 measured heats of solution by 0.13 eV on average and up to 0.5, 32 changes of volume by 0.6 Å³ and up to 3.8, with transition metals' the worst, and 18 bindings with a vacancy by 0.07 eV and up to 0.2, and all three heats at saturation were 0.3 to 0.7 eV too high; no compound was checked."}, "notes": ["One atom of Se took the place of one of S or Ta in a supercell of 60 atoms that repeats every 9.4 Å, and the atoms were relaxed in the fixed cell. Each of six unlike sites was calculated.", "An element's sites are numbered in the order in which the structure lists them.", "The values leave out spin–orbit coupling."], "caution": "Some of these results are doubtful; see the notes after them.", "values": {"replaces": "S", "site": ["S", "8d", 0.1717, 0.0412, 0.8773], "heat_of_solution_from_its_element_eV": -1.48, "chemical_potential_of_the_replaced_atom_for_that_heat_from_its_element_eV": -2.18, "heat_of_solution_at_saturation_eV": 0.08, "change_of_volume_Å3_per_solute_atom": 3.1}, "structure": {"cell": {"a": 7.497, "b": 17.327, "c": 5.645}, "sites": [["Ta", "4c", 0.0055, 0.25, 0], ["Ta", "4c", 0.3423, 0.25, 0.2669], ["Ta", "8d", 0.1045, 0.1082, 0.2517], ["Ta", "8d", 0.2802, 0.1669, 0.7445], ["S", "8d", 0.1717, 0.0412, 0.8773], ["S", "8d", 0.4155, 0.1172, 0.3749]], "relaxed_in": "r²SCAN", "starting_structure": "a measured one from the Crystallography Open Database"}, "ground_state": {"method": "r²SCAN", "program": "dft", "energy_above_hull_meV_per_atom": 0, "magnetic_order": "none"}, "notes_on_the_results": {"notes": ["Its heat of solution on S1 is −1.48 eV, counted from trigonal Se (space group P3_121), so dissolving it gives off heat. That is for the growth of the host that favours the solute most, with a chemical potential, counted from the element at 0 K, of −2.18 eV for S, in equilibrium with solid Ta₆S from the Materials Project. The heat would be −1.44 eV on S2, 2.13 eV on Ta1, 2.43 eV on Ta4, 2.66 eV on Ta2 and 2.89 eV on Ta3, in the growth that favours each. So those differences needn't be site preferences. The Se prefers the site of S1 to that of Ta1 by 3.81 eV where the host is grown poorest in S, and the site of S1 to that of Ta1 by 3.32 eV where it is poorest in Ta. At saturation the heat on S1 is 0.08 eV, with chemical potentials, counted from the elements at 0 K, of −1.35 eV for Se and −1.97 eV for S, in equilibrium with solid Ta₃Se₂ (structure by analogy). That heat depends on how stable solid Ta₃Se₂ really is, for which only a predicted structure was used. The higher the heat at saturation, the less dissolves.", "With the Se on S1, relaxing moves the nearest atoms: 4 Ta by 0.04 Å outwards on average. The Se ends 0.12 Å off the site, and as nearest neighbours has 4 Ta at 2.53 to 2.73 Å and 1 S at 2.99 Å. By the cell's stress and the host's bulk modulus, each atom of Se would swell the crystal by 3.1 Å³, or 17% of a mean atom's volume. This state has no moments, and no run started with one on the solute.", "On S2 the Se would change the volume by +2.5 Å³, and has 4 Ta at 2.53 to 2.62 Å. On Ta1 it would change the volume by −8.4 Å³, and has 12 Ta at 2.78 to 2.94 Å. On Ta4 it would change the volume by +4.4 Å³, ends 0.74 Å off the site, and has 5 Ta at 2.48 to 2.88 Å and 1 S at 2.93 Å. On Ta2 it would change the volume by +3.1 Å³, ends 0.75 Å off the site, and has 6 Ta at 2.52 to 2.83 Å.", "No site between the atoms was calculated. Each cell was relaxed again after the Se had been pushed 0.3 Å off its place, so that no symmetry could hold it. That gained no more than 0.02 eV. A lower form may still have been missed. Zero-point motion and the entropy of vibrations are left out.", "Only the neutral solute was calculated. The host's bands only touch or overlap slightly, so the real crystal may have a gap, and a charged solute may then cost less.", "The remaining notes are on the crystal's structure and ground state.", "The ground state's bands, in r²SCAN, touch or overlap only slightly, and that functional can close a real gap."]}, "run_times": {"this_property": ["Choice of a supercell: 2 s on 16 vCPUs (AMD EPYC).", "r²SCAN single point, 15 runs: from 59 s (60 atoms, 18 k-points, spin-polarised) to 6.1 min (60 atoms, 144 k-points, spin-polarised) on 16 vCPUs (AMD EPYC), summing to 39 min.", "r²SCAN relaxation in a fixed cell, 19 runs (60 atoms, 18 k-points): from 45 s (5 steps) to 2.3 min (spin-polarised, 6 steps) on 16 vCPUs (AMD EPYC), summing to 24 min.", "Together these used 17 vCPU-hours.", "Its runs, timed or not, include those on the perfect crystal, but not any shared ones behind its elements' energies and its competing phases."]}}